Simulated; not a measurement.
{"material": "amorphous SiO₂/largely crystalline HfO₂ with an oxide layer of 75% Dy and 25% Rb", "family": "dipole layers between amorphous silica and largely crystalline hafnia", "design": {"dopant": "Rb", "codopant": "Dy", "share": 75}, "added_cations_1e14_per_cm2": {"Dy": 5.44, "Rb": 1.81}, "method": "Learned potentials made this structure. NEP89 quenched the two films, and PET-MAD relaxed them, and then, with every mass set to 25 u, melted the middle of the stack at 5000 K, held it at 3200 K for 4.5 ps, cooled it to 1400 K in 9 ps and then to 100 K, and relaxed it. r²SCAN in our DFT code at 500 eV (PAW, Γ point, dipole correction) then relaxed it for up to 12 steps, towards 0.12 eV/Å. Atoms tagged 0 stayed where the potentials put them, and those tagged 2 moved as one body. The undoped stacks' and crystalline oxides' values were calculated beforehand in our DFT code, with the same PAW files. A threshold shift is the vacuum step of a blank, which is the same stack with a layer of HfO₂, less this stack's. The learned potential is poor for open 4f shells, so it melted Y in place of Dy, and only the DFT relaxation tells the two apart. There Dy is trivalent, with its 4f electrons held in the core, so their levels are left out of the gap.", "check_against_measurements": "This method missed its check: for six elements, differences between mean shifts were 0.32 V off, where 0.25 was allowed and predicting no change gives 0.44. That supports a large change's direction, and not its size. The other quantities are unchecked. Measured with Dy alone, in other stacks: about −0.25 V from a 1 nm cap, of which an unknown share reached the interface (Van Elshocht et al., Journal of Vacuum Science and Technology B 27, 209, 2009). No measured shift was compared for Rb.", "limits": "There is no silicon channel, gate metal or fixed charge, and the layer was put at the interface by hand. The potentials have no explicit long-range electrostatics. PET-MAD's energies favour large dipoles more than r²SCAN's do, so it probably exaggerates differences between layers. The slab's free faces can set its gap. The melt's height is fixed by an assumed volume for each oxide, which the added thickness mostly repeats.", "note": "This is one small glass. Its step scatters from glass to glass by 0.6 to 1.2 V, depending on the layer, so only the mean of many is a prediction. A state's shares are as our DFT code divides it among the atoms, and another division would give other shares.", "caution": "Some of these results are doubtful; see the notes after them.", "zero_of_the_shifts": "The blank only adds HfO₂ to HfO₂, which should shift nothing, yet its vacuum step lies 0.26 ± 0.05 V from that of the stack with no layer, for an unknown cause. So the zero of these shifts is unsure by about that much, and those from the blank were mostly more negative than the measured ones.", "threshold_shift_of_all_cells_V": {"mean": -0.789, "standard_error": 0.092, "cells": 127, "mean_from_the_stack_with_no_layer": -0.521}, "r2SCAN": {"vacuum_step_hafnia_less_silica_eV": -0.555, "slab_gap_eV": 4.006, "highest_filled_state_shares": {"Si": 0.01, "O": 0.95, "Hf": 0.02, "Dy": 0.02, "Rb": 0.0}, "lowest_empty_state_shares": {"Si": 0.0, "O": 0.39, "Hf": 0.6, "Dy": 0.0, "Rb": 0.0}, "threshold_shift_V": -1.285, "largest_force_left_eV_per_angstrom": 0.108, "dopants": {"Dy": {"effective_coordination_number": 5.05, "oxygen_bond_angstrom": 2.244, "share_of_its_oxygens_on_Si": 0.61, "share_of_its_oxygens_on_Hf": 0.39}, "Rb": {"effective_coordination_number": 8.39, "oxygen_bond_angstrom": 3.035, "share_of_its_oxygens_on_Si": 0.5, "share_of_its_oxygens_on_Hf": 0.6}}, "Si_O_Si_bridges": 39, "oxygens_on_one_Si": 18, "O_O_bonds": 0}, "structure_from_the_learned_potentials": {"cell_angstrom": [10.5, 10.5, 29.0], "elements": "Si O O O O Si Si O O O Si O Si O O Si Si O Si Si O O O O O O O Si O O Si O O O O O O O Si O Si Si O O Si O Si O O O O Si O O O O Si O O O Si O O Si O O Si O O Si Si Si O O O O Hf O O Hf Hf O O O O O Hf O O O O O Hf O O O Hf O O O O O O Hf O O Hf Hf Hf O O O O O Hf O O Hf Hf Hf O O Hf O O Hf O O O O Hf Hf O O Hf O Hf O Hf Hf O Hf Hf O Dy O O Dy O O Rb Dy Dy O O O Dy Dy O O O Rb", "tags": "111110100100100011010101010011010011110010011010100100100001111001011011112111211211121112121122212211112122121221111112222221212122112222122222111111111111111111", "positions_angstrom": [[0.963, 4.215, 15.705], [8.676, 0.455, 10.529], [5.418, 6.791, 11.593], [0.596, 6.703, 12.098], [8.134, 4.871, 12.883], [1.683, 9.349, 5.852], [9.176, 6.893, 9.564], [3.358, 4.165, 8.447], [4.925, 0.256, 5.609], [8.649, 8.263, 10.293], [9.61, 0.079, 6.036], [5.833, 0.377, 8.076], [4.92, 2.073, 10.935], [0.012, 7.313, 8.728], [5.95, 8.423, 5.28], [5.747, 9.278, 8.346], [7.988, 1.862, 9.962], [4.961, 3.506, 11.602], [7.364, 8.308, 6.124], [9.798, 10.291, 16.37], [2.105, 6.207, 7.695], [0.098, 4.11, 12.125], [8.967, 1.576, 5.858], [0.373, 0.786, 15.672], [4.511, 8.769, 7.401], [5.444, 8.741, 9.818], [7.072, 8.589, 7.707], [4.584, 9.181, 5.806], [9.369, 7.781, 13.918], [3.428, 8.577, 11.463], [1.116, 0.447, 8.157], [2.59, 5.041, 12.607], [8.209, 4.13, 6.548], [3.106, 8.949, 5.129], [7.879, 9.538, 12.624], [4.074, 7.044, 14.439], [6.39, 1.826, 10.213], [8.647, 10.081, 15.17], [8.014, 2.541, 6.78], [8.266, 6.064, 8.448], [8.915, 9.523, 11.302], [0.682, 6.831, 7.323], [0.907, 7.991, 6.245], [10.4, 9.242, 12.035], [8.198, 8.885, 14.174], [1.533, 2.036, 8.142], [0.25, 7.932, 13.054], [8.243, 2.182, 8.352], [1.566, 5.16, 10.147], [2.145, 10.183, 7.164], [6.48, 2.259, 6.372], [4.463, 7.66, 10.653], [10.131, 0.107, 7.593], [10.202, 5.732, 6.667], [5.152, 0.188, 17.957], [7.892, 6.78, 5.955], [8.597, 5.654, 6.899], [3.987, 2.076, 7.182], [8.492, 9.428, 5.716], [9.185, 5.714, 10.646], [2.982, 8.183, 14.736], [3.789, 6.541, 9.607], [8.583, 3.14, 10.771], [5.31, 1.259, 6.813], [0.48, 10.253, 5.158], [3.662, 1.953, 9.801], [3.064, 2.584, 8.38], [1.255, 10.48, 9.668], [3.475, 9.646, 14.258], [2.675, 5.5, 9.015], [1.289, 5.247, 11.781], [9.034, 4.452, 11.653], [5.807, 2.747, 18.647], [2.381, 0.234, 17.871], [1.97, 9.263, 22.058], [9.162, 0.432, 17.749], [3.592, 9.113, 18.287], [6.744, 8.364, 14.631], [8.969, 9.263, 22.056], [5.574, 1.717, 16.612], [2.093, 6.651, 19.832], [3.721, 8.937, 23.87], [10.12, 6.049, 17.827], [1.328, 3.676, 17.266], [0.137, 0.011, 20.206], [1.966, 1.29, 21.856], [7.076, 4.314, 18.09], [0.494, 5.304, 20.244], [3.727, 5.245, 20.163], [5.469, 4.012, 22.056], [6.987, 5.5, 19.844], [8.97, 4.015, 22.06], [5.244, 6.498, 19.551], [1.609, 1.003, 13.16], [3.719, 1.244, 23.81], [0.218, 6.496, 23.821], [3.721, 10.376, 22.34], [7.578, 5.538, 16.633], [7.22, 6.495, 23.816], [1.971, 4.015, 22.055], [3.755, 7.869, 19.959], [3.34, 2.514, 19.493], [3.701, 10.465, 20.179], [5.346, 1.19, 19.74], [0.222, 3.685, 23.869], [7.24, 0.462, 20.109], [5.469, 7.791, 23.446], [0.219, 10.378, 22.341], [7.829, 4.069, 14.788], [7.218, 3.685, 23.871], [8.669, 3.294, 18.887], [0.219, 8.939, 23.869], [8.967, 1.291, 21.859], [0.429, 2.424, 19.503], [3.444, 3.979, 18.143], [5.115, 5.19, 17.863], [3.882, 2.731, 16.606], [9.149, 1.27, 19.567], [10.438, 4.275, 18.666], [8.969, 7.791, 23.447], [8.971, 6.542, 21.862], [3.721, 6.495, 23.818], [5.469, 2.54, 23.446], [5.467, 1.29, 21.86], [0.219, 1.245, 23.813], [1.915, 1.057, 19.624], [7.218, 8.936, 23.871], [8.23, 2.382, 13.905], [5.467, 6.538, 21.863], [1.588, 8.189, 18.698], [8.97, 2.54, 23.445], [1.969, 7.792, 23.45], [1.303, 5.775, 15.539], [5.314, 7.831, 17.97], [0.22, 5.13, 22.347], [5.47, 9.262, 22.054], [3.72, 5.129, 22.345], [7.22, 1.244, 23.817], [0.965, 7.2, 16.936], [7.22, 5.127, 22.344], [1.968, 6.542, 21.865], [1.97, 2.54, 23.442], [7.221, 10.378, 22.343], [3.719, 3.686, 23.87], [5.799, 6.688, 15.968], [1.711, 3.148, 14.756], [5.957, 4.921, 14.638], [2.563, 1.13, 15.195], [2.835, 8.261, 16.39], [7.108, 2.949, 16.441], [6.086, 4.816, 9.422], [2.398, 0.001, 11.453], [10.35, 2.156, 13.873], [2.382, 5.763, 18.072], [1.458, 8.153, 14.098], [5.15, 0.936, 14.895], [4.67, 5.252, 12.928], [5.42, 9.948, 13.393], [9.872, 3.935, 15.394], [4.577, 0.787, 11.864], [10.299, 8.78, 16.647], [8.815, 8.03, 19.344]]}, "structure_after_r2SCAN": {"cell_angstrom": [10.5, 10.5, 29.0], "elements": "Si O O O O Si Si O O O Si O Si O O Si Si O Si Si O O O O O O O Si O O Si O O O O O O O Si O Si Si O O Si O Si O O O O Si O O O O Si O O O Si O O Si O O Si O O Si Si Si O O O O Hf O O Hf Hf O O O O O Hf O O O O O Hf O O O Hf O O O O O O Hf O O Hf Hf Hf O O O O O Hf O O Hf Hf Hf O O Hf O O Hf O O O O Hf Hf O O Hf O Hf O Hf Hf O Hf Hf O Dy O O Dy O O Rb Dy Dy O O O Dy Dy O O O Rb", "tags": "111110100100100011010101010011010011110010011010100100100001111001011011112111211211121112121122212211112122121221111112222221212122112222122222111111111111111111", "positions_angstrom": [[0.997, 4.143, 15.422], [8.716, 0.478, 10.49], [5.549, 6.75, 11.47], [0.669, 6.716, 11.959], [8.09, 4.987, 12.773], [1.683, 9.349, 5.852], [9.171, 6.901, 9.538], [3.358, 4.165, 8.447], [4.925, 0.256, 5.609], [8.608, 8.284, 10.178], [9.61, 0.079, 6.036], [5.833, 0.377, 8.076], [4.943, 2.002, 10.899], [0.012, 7.313, 8.728], [5.95, 8.423, 5.28], [5.747, 9.278, 8.346], [8.002, 1.872, 9.953], [4.973, 3.453, 11.529], [7.364, 8.308, 6.124], [9.748, 10.223, 16.122], [2.105, 6.207, 7.695], [0.085, 4.131, 12.101], [8.967, 1.576, 5.858], [0.3, 0.804, 15.537], [4.511, 8.769, 7.401], [5.456, 8.755, 9.816], [7.072, 8.589, 7.707], [4.584, 9.181, 5.806], [9.366, 7.694, 13.754], [3.571, 8.541, 11.532], [1.116, 0.447, 8.157], [2.626, 5.026, 12.518], [8.209, 4.13, 6.548], [3.106, 8.949, 5.129], [7.828, 9.434, 12.454], [4.221, 7.259, 14.064], [6.409, 1.802, 10.173], [8.674, 10.057, 14.87], [8.014, 2.541, 6.78], [8.266, 6.064, 8.448], [8.911, 9.516, 11.196], [0.682, 6.831, 7.323], [0.907, 7.991, 6.245], [10.377, 9.212, 11.931], [8.192, 8.803, 13.979], [1.533, 2.036, 8.142], [0.243, 7.907, 12.919], [8.243, 2.182, 8.352], [1.552, 5.108, 10.099], [2.145, 10.183, 7.164], [6.48, 2.259, 6.372], [4.525, 7.626, 10.618], [10.131, 0.107, 7.593], [10.202, 5.732, 6.667], [5.144, 0.043, 17.614], [7.892, 6.78, 5.955], [8.597, 5.654, 6.899], [3.987, 2.076, 7.182], [8.492, 9.428, 5.716], [9.232, 5.736, 10.614], [3.003, 8.226, 14.492], [3.784, 6.541, 9.604], [8.578, 3.177, 10.72], [5.31, 1.259, 6.813], [0.48, 10.253, 5.158], [3.669, 1.923, 9.776], [3.064, 2.584, 8.38], [1.269, 10.442, 9.647], [3.355, 9.734, 14.062], [2.675, 5.5, 9.015], [1.301, 5.224, 11.729], [9.03, 4.477, 11.607], [5.718, 2.656, 18.316], [2.38, 0.114, 17.459], [1.918, 9.09, 21.657], [8.992, 0.288, 17.452], [3.615, 8.968, 18.018], [6.795, 8.22, 14.482], [8.917, 9.09, 21.656], [5.649, 1.504, 16.233], [2.035, 6.462, 19.408], [3.669, 8.764, 23.47], [10.255, 5.971, 17.505], [1.445, 3.593, 16.958], [0.086, -0.127, 19.811], [1.914, 1.117, 21.456], [7.025, 4.176, 17.806], [0.476, 5.059, 19.833], [3.684, 5.047, 19.779], [5.418, 3.838, 21.656], [6.942, 5.312, 19.573], [8.918, 3.842, 21.659], [5.202, 6.348, 19.26], [1.498, 0.912, 12.994], [3.667, 1.071, 23.41], [0.166, 6.323, 23.42], [3.669, 10.203, 21.939], [7.609, 5.483, 16.429], [7.168, 6.322, 23.415], [1.919, 3.842, 21.654], [3.695, 7.679, 19.652], [3.302, 2.34, 19.116], [3.651, 10.292, 19.783], [5.278, 1.069, 19.361], [0.17, 3.512, 23.469], [7.174, 0.33, 19.742], [5.417, 7.618, 23.046], [0.167, 10.205, 21.94], [7.831, 4.064, 14.607], [7.166, 3.512, 23.471], [8.617, 3.153, 18.577], [0.167, 8.766, 23.469], [8.915, 1.118, 21.459], [0.391, 2.257, 19.028], [3.499, 3.827, 17.785], [5.134, 5.097, 17.526], [3.938, 2.528, 16.222], [9.081, 1.152, 19.247], [10.383, 4.103, 18.244], [8.917, 7.618, 23.046], [8.919, 6.369, 21.462], [3.669, 6.322, 23.418], [5.417, 2.366, 23.045], [5.415, 1.117, 21.459], [0.167, 1.072, 23.412], [1.856, 0.905, 19.222], [7.166, 8.763, 23.47], [8.22, 2.456, 13.606], [5.415, 6.365, 21.462], [1.592, 8.076, 18.355], [8.918, 2.367, 23.045], [1.917, 7.619, 23.05], [1.331, 5.686, 15.176], [5.368, 7.745, 17.754], [0.168, 4.957, 21.947], [5.419, 9.088, 21.654], [3.668, 4.956, 21.944], [7.168, 1.071, 23.416], [1.005, 7.147, 16.551], [7.168, 4.954, 21.944], [1.916, 6.369, 21.465], [1.918, 2.367, 23.042], [7.169, 10.205, 21.942], [3.667, 3.513, 23.47], [5.809, 6.639, 15.782], [1.684, 3.054, 14.471], [5.91, 4.86, 14.502], [2.459, 1.058, 15.123], [2.933, 8.139, 16.127], [7.104, 2.852, 16.152], [6.095, 4.74, 9.323], [2.454, -0.02, 11.411], [10.31, 2.07, 13.696], [2.534, 5.712, 17.643], [1.433, 8.1, 14.004], [5.494, 0.568, 14.604], [4.719, 5.211, 12.773], [5.333, 9.525, 13.114], [9.879, 3.857, 15.301], [4.608, 0.696, 11.779], [10.294, 8.728, 16.368], [8.749, 7.922, 18.887]]}, "notes_on_the_results": {"known_limit": "Where our DFT code holds a lanthanide's 4f shell in the core, it uses pslibrary's PAW files with an added f projector. That projector was set by agreement with VASP, so a repeat in VASP isn't wholly independent. "}, "run_times": ["melt and quench of 2 cells with the learned potential PET-MAD, 64 runs (162 atoms): 2,013 to 7,165 s each on 4 vCPUs (AMD EPYC, Intel Xeon).", "r²SCAN relaxation in our DFT code, 127 runs (162 atoms): 134 to 1,082 s each on 16 vCPUs (AMD EPYC, Intel Xeon).", "HSE06 single point in our DFT code, 4 runs (162 atoms): 441 to 840 s each on 16 vCPUs (AMD EPYC, Intel Xeon)."]}